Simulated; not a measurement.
{"series": "Exchange of hydroxide, oxide or water for HF, to give Sn(IV) with 1 × fluoride, at a net charge of q", "what_changes": "the net charge q, by protons", "about": "These values are gathered from the members' own records, and the series may have further members that aren't given here. A pair of members is compared in the methods that have both. The methods disagree on it if two put it in opposite orders, each by more than any stated margin, and it's otherwise too close to tell if one is within that margin. Signs are counted likewise. A percentage is null where the mean size is within the margin. Agreement between methods doesn't show that they're right.", "quantities": [{"quantity": "log₁₀ K of exchange, with 12 outer waters", "methods_and_checks": ["Single points in def2-TZVPD and SMD water, with any CCSD(T) in a local approximation (DLPNO) and near its basis limit, on B3LYP-D4's structures and vibrations of the lowest forms that a learned potential proposed, at 25 °C. Any CCSD(T) has ωB97M-V's outer waters. All methods share their arrangements, which scatter by about 6 kJ/mol a solute, so small differences between members may be chance. We found too few measured constants of this sort to check it. As a rough guide, this is the check of our binding constants. Against 553 binding constants that were measured, or follow from measured constants, ωB97M-V's values with 12 outer waters were 2.5 powers of ten off on average (50% of their mean size), with a mean error of +1.8."], "members": [{"member": "q = 0", "note": "[Sn(OH)₄(H₂O)₂] + HF ⇌ [SnF(OH)₃(H₂O)₂] + H₂O.", "ωB97M-V": 3.8, "PBE0-D3(BJ)": 3.4, "r²SCAN-D4": 2.6, "CCSD(T)": 3.5}, {"member": "q = −2", "note": "[Sn(OH)₆]²⁻ + HF ⇌ [SnF(OH)₅]²⁻ + H₂O.", "ωB97M-V": 7.2, "PBE0-D3(BJ)": 6.4, "r²SCAN-D4": 5.7, "CCSD(T)": 6.8}], "agreement": {"margin": 0.5, "all methods": {"on_each_member's_sign": {"agree": 2, "disagree": 0}, "on_each_pair's_order": {"agree": 1, "disagree": 0}}, "PBE0-D3(BJ) against ωB97M-V": {"on_each_member's_sign": {"agree": 2, "disagree": 0}, "on_each_pair's_order": {"agree": 1, "disagree": 0}, "mean_difference": -0.6, "mean_absolute_difference_as_percent_of_the_mean_size": 10.9, "mean_absolute_difference_in_changes_between_members_as_percent_of_their_mean_size": 11.8}, "r²SCAN-D4 against ωB97M-V": {"on_each_member's_sign": {"agree": 2, "disagree": 0}, "on_each_pair's_order": {"agree": 1, "disagree": 0}, "mean_difference": -1.35, "mean_absolute_difference_as_percent_of_the_mean_size": 24.5, "mean_absolute_difference_in_changes_between_members_as_percent_of_their_mean_size": 8.8}, "CCSD(T) against ωB97M-V": {"on_each_member's_sign": {"agree": 2, "disagree": 0}, "on_each_pair's_order": {"agree": 1, "disagree": 0}, "mean_difference": -0.35, "mean_absolute_difference_as_percent_of_the_mean_size": 6.4, "mean_absolute_difference_in_changes_between_members_as_percent_of_their_mean_size": 2.9}}}, {"quantity": "log₁₀ K of exchange, with no outer waters", "methods_and_checks": ["Single points in def2-TZVPD and SMD water, with any CCSD(T) in a local approximation (DLPNO) and near its basis limit, on B3LYP-D4's structures and vibrations of the lowest forms that a learned potential proposed, at 25 °C. Each species' form was chosen by ωB97M-V, allowing for outer waters, and so needn't be its lowest without them, or in another method. We found too few measured constants of this sort to check it. As a rough guide, this is the check of our binding constants. Against 553 binding constants that were measured, or follow from measured constants, ωB97M-V's values with no outer waters were 9.3 powers of ten off on average (185% of their mean size), with a mean error of +9.3."], "members": [{"member": "q = 0", "note": "[Sn(OH)₄(H₂O)₂] + HF ⇌ [SnF(OH)₃(H₂O)₂] + H₂O.", "ωB97M-V": 8.4, "PBE0-D3(BJ)": 8.3, "r²SCAN-D4": 8.8, "LC-ωPBE-D3(BJ)": 8.9, "CCSD(T)": 8.1}, {"member": "q = −2", "note": "[Sn(OH)₆]²⁻ + HF ⇌ [SnF(OH)₅]²⁻ + H₂O.", "ωB97M-V": 11.2, "PBE0-D3(BJ)": 11.1, "r²SCAN-D4": 11.5, "LC-ωPBE-D3(BJ)": 11.7, "CCSD(T)": 10.7}], "agreement": {"margin": 0.5, "all methods": {"on_each_member's_sign": {"agree": 2, "disagree": 0}, "on_each_pair's_order": {"agree": 1, "disagree": 0}}, "PBE0-D3(BJ) against ωB97M-V": {"on_each_member's_sign": {"agree": 2, "disagree": 0}, "on_each_pair's_order": {"agree": 1, "disagree": 0}, "mean_difference": -0.1, "mean_absolute_difference_as_percent_of_the_mean_size": 1.0, "mean_absolute_difference_in_changes_between_members_as_percent_of_their_mean_size": 0.0}, "r²SCAN-D4 against ωB97M-V": {"on_each_member's_sign": {"agree": 2, "disagree": 0}, "on_each_pair's_order": {"agree": 1, "disagree": 0}, "mean_difference": 0.35, "mean_absolute_difference_as_percent_of_the_mean_size": 3.6, "mean_absolute_difference_in_changes_between_members_as_percent_of_their_mean_size": 3.6}, "LC-ωPBE-D3(BJ) against ωB97M-V": {"on_each_member's_sign": {"agree": 2, "disagree": 0}, "on_each_pair's_order": {"agree": 1, "disagree": 0}, "mean_difference": 0.5, "mean_absolute_difference_as_percent_of_the_mean_size": 5.1, "mean_absolute_difference_in_changes_between_members_as_percent_of_their_mean_size": 0.0}, "CCSD(T) against ωB97M-V": {"on_each_member's_sign": {"agree": 2, "disagree": 0}, "on_each_pair's_order": {"agree": 1, "disagree": 0}, "mean_difference": -0.4, "mean_absolute_difference_as_percent_of_the_mean_size": 4.1, "mean_absolute_difference_in_changes_between_members_as_percent_of_their_mean_size": 7.1}}}, {"quantity": "the product's shortest bond from the centre to that ligand, in Å", "methods_and_checks": ["B3LYP-D4 in C-PCM water, with no outer waters. Each species' form was chosen by ωB97M-V, allowing for outer waters, and so needn't be its lowest without them, or in another method."], "members": [{"member": "q = 0", "note": "In [SnF(OH)₃(H₂O)₂].", "B3LYP-D4": 2.007}, {"member": "q = −2", "note": "In [SnF(OH)₅]²⁻.", "B3LYP-D4": 2.076}]}]}